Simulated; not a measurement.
{"formula": "LiMoO2(PO4)", "space_group": "P2_1/c", "property": "infrared spectrum", "method": {"name": "r²SCAN, from the harmonic vibrations at Γ and the Born charges", "program": "dft", "known_error": "In our tests of r²SCAN on 200 measured infrared and Raman lines of 41 crystals, half of the frequencies were within 1.6% and nine in ten within 7%, soft ones worst, but no intensity was compared with a measurement."}, "notes": ["By symmetry, the optical modes are 27Ag + 27Bg, seen in Raman spectra alone; and 26Au + 25Bu, seen in infrared spectra alone.", "Only a few kinds of bond are examined in naming a mode's motion, so it may also stretch others.", "The lines are at their harmonic, transverse frequencies. Stability away from Γ wasn't calculated. Intensities are areas, averaged over directions and for a mole of the formula as it's written. A relative one has the largest as 100, and is null where symmetry forbids the line. Brackets give the direction of the field that is absorbed. Only the main shares of the kinetic energy are given.", "The remaining notes are on the crystal's structure and ground state.", "In a wide-gap oxide of Ti, V, Nb, Ta, Mo or W, the gap in r²SCAN is typically 0 to 15% below the measured edge of absorption, by our tests."], "structure": {"cell": {"a": 6.343, "b": 7.617, "c": 9.323, "beta": 94.7}, "sites": [["Li", "4e", 0.0489, 0.1747, 0.4591], ["Mo", "4e", 0.2379, 0.0339, 0.8037], ["P", "4e", 0.253, 0.047, 0.1645], ["O", "4e", 0.0717, 0.5882, 0.6569], ["O", "4e", 0.159, 0.0048, 0.6231], ["O", "4e", 0.2256, 0.1801, 0.2837], ["O", "4e", 0.2279, 0.6695, 0.3738], ["O", "4e", 0.2648, 0.1404, 0.0202], ["O", "4e", 0.4602, 0.5595, 0.7007]], "relaxed_in": "r²SCAN", "starting_structure": "a measured one from the Crystallography Open Database"}, "values": {"infrared_active_lines": 51, "strongest_line_cm-1": 940, "its_intensity_km_per_mol": 1989, "total_intensity_km_per_mol": 8581, "highest_polar_longitudinal_frequency_cm-1": 1143, "lines": [{"frequency_cm-1": 60, "symmetry": "Bg", "relative_intensity": null, "raman_active": true, "kinetic_energy": "O 51%, Mo 37%"}, {"frequency_cm-1": 67, "symmetry": "Au (∥ b)", "relative_intensity": 0, "raman_active": false, "kinetic_energy": "Mo 46%, O 40%"}, {"frequency_cm-1": 85, "symmetry": "Ag", "relative_intensity": null, "raman_active": true, "kinetic_energy": "Mo 47%, O 39%"}, {"frequency_cm-1": 94, "symmetry": "Ag", "relative_intensity": null, "raman_active": true, "kinetic_energy": "O 50%, Mo 37%"}, {"frequency_cm-1": 110, "symmetry": "Au (∥ b)", "relative_intensity": 0, "raman_active": false, "kinetic_energy": "Mo 58%, O 34%"}, {"frequency_cm-1": 116, "symmetry": "Bu (⊥ b)", "relative_intensity": 0, "raman_active": false, "kinetic_energy": "O 38%, Li 37%, Mo 24%"}, {"frequency_cm-1": 117, "symmetry": "Ag", "relative_intensity": null, "raman_active": true, "kinetic_energy": "Mo 61%, O 37%"}, {"frequency_cm-1": 127, "symmetry": "Bg", "relative_intensity": null, "raman_active": true, "kinetic_energy": "O 46%, Mo 43%"}, {"frequency_cm-1": 130, "symmetry": "Ag", "relative_intensity": null, "raman_active": true, "kinetic_energy": "Li 37%, O 32%, Mo 23%"}, {"frequency_cm-1": 136, "symmetry": "Bg", "relative_intensity": null, "raman_active": true, "kinetic_energy": "Mo 47%, Li 34%, O 17%"}, {"frequency_cm-1": 143, "symmetry": "Bg", "relative_intensity": null, "raman_active": true, "kinetic_energy": "O 64%, Mo 27%"}, {"frequency_cm-1": 143, "symmetry": "Bu (⊥ b)", "relative_intensity": 1, "raman_active": false, "kinetic_energy": "O 86%"}, {"frequency_cm-1": 147, "symmetry": "Ag", "relative_intensity": null, "raman_active": true, "kinetic_energy": "O 76%, Li 18%"}, {"frequency_cm-1": 148, "symmetry": "Bu (⊥ b)", "relative_intensity": 1, "raman_active": false, "kinetic_energy": "O 48%, Mo 31%, Li 16%"}, {"frequency_cm-1": 160, "symmetry": "Au (∥ b)", "relative_intensity": 2, "raman_active": false, "kinetic_energy": "Li 74%"}, {"frequency_cm-1": 162, "symmetry": "Bg", "relative_intensity": null, "raman_active": true, "kinetic_energy": "O 76%"}, {"frequency_cm-1": 172, "symmetry": "Bg", "relative_intensity": null, "raman_active": true, "kinetic_energy": "O 61%, Li 22%"}, {"frequency_cm-1": 177, "symmetry": "Bu (⊥ b)", "relative_intensity": 0, "raman_active": false, "kinetic_energy": "O 79%"}, {"frequency_cm-1": 180, "symmetry": "Au (∥ b)", "relative_intensity": 0, "raman_active": false, "kinetic_energy": "O 86%"}, {"frequency_cm-1": 182, "symmetry": "Ag", "relative_intensity": null, "raman_active": true, "kinetic_energy": "O 75%, P 18%"}, {"frequency_cm-1": 191, "symmetry": "Au (∥ b)", "relative_intensity": 0, "raman_active": false, "kinetic_energy": "O 89%"}, {"frequency_cm-1": 205, "symmetry": "Ag", "relative_intensity": null, "raman_active": true, "kinetic_energy": "O 55%, Mo 22%"}, {"frequency_cm-1": 208, "symmetry": "Bu (⊥ b)", "relative_intensity": 5, "raman_active": false, "kinetic_energy": "O 57%, Li 24%"}, {"frequency_cm-1": 211, "symmetry": "Au (∥ b)", "relative_intensity": 0, "raman_active": false, "kinetic_energy": "O 82%"}, {"frequency_cm-1": 218, "symmetry": "Bg", "relative_intensity": null, "raman_active": true, "kinetic_energy": "O 60%, P 23%"}, {"frequency_cm-1": 223, "symmetry": "Bg", "relative_intensity": null, "raman_active": true, "kinetic_energy": "O 66%, P 18%"}, {"frequency_cm-1": 224, "symmetry": "Ag", "relative_intensity": null, "raman_active": true, "kinetic_energy": "O 64%"}, {"frequency_cm-1": 233, "symmetry": "Au (∥ b)", "relative_intensity": 0, "raman_active": false, "kinetic_energy": "O 63%, P 16%"}, {"frequency_cm-1": 247, "symmetry": "Bu (⊥ b)", "relative_intensity": 14, "raman_active": false, "kinetic_energy": "O 62%, Mo 30%"}, {"frequency_cm-1": 249, "symmetry": "Bg", "relative_intensity": null, "raman_active": true, "kinetic_energy": "O 82%"}, {"frequency_cm-1": 253, "symmetry": "Ag", "relative_intensity": null, "raman_active": true, "kinetic_energy": "O 74%, P 21%"}, {"frequency_cm-1": 261, "symmetry": "Au (∥ b)", "relative_intensity": 6, "raman_active": false, "kinetic_energy": "O 61%, Mo 21%, P 16%"}, {"frequency_cm-1": 270, "symmetry": "Ag", "relative_intensity": null, "raman_active": true, "kinetic_energy": "O 92%"}, {"frequency_cm-1": 271, "symmetry": "Bu (⊥ b)", "relative_intensity": 4, "raman_active": false, "kinetic_energy": "O 68%, P 17%"}, {"frequency_cm-1": 276, "symmetry": "Bg", "relative_intensity": null, "raman_active": true, "kinetic_energy": "O 71%"}, {"frequency_cm-1": 281, "symmetry": "Au (∥ b)", "relative_intensity": 0, "raman_active": false, "kinetic_energy": "O 86%"}, {"frequency_cm-1": 287, "symmetry": "Au (∥ b)", "relative_intensity": 2, "raman_active": false, "kinetic_energy": "O 61%, Mo 18%"}, {"frequency_cm-1": 288, "symmetry": "Ag", "relative_intensity": null, "raman_active": true, "kinetic_energy": "O 86%"}, {"frequency_cm-1": 292, "symmetry": "Bg", "relative_intensity": null, "raman_active": true, "kinetic_energy": "O 70%"}, {"frequency_cm-1": 292, "symmetry": "Bu (⊥ b)", "relative_intensity": 25, "raman_active": false, "kinetic_energy": "O 60%, Li 21%, Mo 17%"}, {"frequency_cm-1": 295, "symmetry": "Bg", "relative_intensity": null, "raman_active": true, "kinetic_energy": "O 87%"}, {"frequency_cm-1": 299, "symmetry": "Bu (⊥ b)", "relative_intensity": 2, "raman_active": false, "kinetic_energy": "O 84%"}, {"frequency_cm-1": 305, "symmetry": "Ag", "relative_intensity": null, "raman_active": true, "kinetic_energy": "O 51%, Li 36%"}, {"frequency_cm-1": 319, "symmetry": "Bu (⊥ b)", "relative_intensity": 14, "raman_active": false, "kinetic_energy": "Li 72%, O 22%"}, {"frequency_cm-1": 326, "symmetry": "Ag", "relative_intensity": null, "raman_active": true, "kinetic_energy": "Li 54%, O 38%"}, {"frequency_cm-1": 331, "symmetry": "Bg", "relative_intensity": null, "raman_active": true, "kinetic_energy": "Li 75%, O 19%"}, {"frequency_cm-1": 333, "symmetry": "Au (∥ b)", "relative_intensity": 0, "raman_active": false, "kinetic_energy": "O 72%, Li 24%"}, {"frequency_cm-1": 336, "symmetry": "Bu (⊥ b)", "relative_intensity": 3, "raman_active": false, "kinetic_energy": "O 86%"}, {"frequency_cm-1": 348, "symmetry": "Au (∥ b)", "relative_intensity": 0, "raman_active": false, "kinetic_energy": "O 52%, Li 39%"}, {"frequency_cm-1": 380, "symmetry": "Bu (⊥ b)", "relative_intensity": 0, "raman_active": false, "kinetic_energy": "O 76%, Li 15%"}, {"frequency_cm-1": 382, "symmetry": "Au (∥ b)", "relative_intensity": 0, "raman_active": false, "kinetic_energy": "O 89%"}, {"frequency_cm-1": 388, "symmetry": "Bg", "relative_intensity": null, "raman_active": true, "kinetic_energy": "O 87%"}, {"frequency_cm-1": 390, "symmetry": "Bu (⊥ b)", "relative_intensity": 18, "raman_active": false, "kinetic_energy": "O 78%"}, {"frequency_cm-1": 395, "symmetry": "Ag", "relative_intensity": null, "raman_active": true, "kinetic_energy": "O 81%"}, {"frequency_cm-1": 410, "symmetry": "Ag", "relative_intensity": null, "raman_active": true, "kinetic_energy": "O 91%"}, {"frequency_cm-1": 411, "symmetry": "Au (∥ b)", "relative_intensity": 4, "raman_active": false, "kinetic_energy": "O 80%"}, {"frequency_cm-1": 414, "symmetry": "Bg", "relative_intensity": null, "raman_active": true, "kinetic_energy": "O 89%"}, {"frequency_cm-1": 415, "symmetry": "Au (∥ b)", "relative_intensity": 2, "raman_active": false, "kinetic_energy": "O 80%"}, {"frequency_cm-1": 417, "symmetry": "Bu (⊥ b)", "relative_intensity": 23, "raman_active": false, "kinetic_energy": "O 86%"}, {"frequency_cm-1": 439, "symmetry": "Ag", "relative_intensity": null, "raman_active": true, "kinetic_energy": "O 91%"}, {"frequency_cm-1": 440, "symmetry": "Bg", "relative_intensity": null, "raman_active": true, "kinetic_energy": "O 78%, Li 17%"}, {"frequency_cm-1": 442, "symmetry": "Bu (⊥ b)", "relative_intensity": 2, "raman_active": false, "kinetic_energy": "Li 60%, O 37%"}, {"frequency_cm-1": 447, "symmetry": "Au (∥ b)", "relative_intensity": 6, "raman_active": false, "kinetic_energy": "Li 71%, O 24%"}, {"frequency_cm-1": 453, "symmetry": "Bg", "relative_intensity": null, "raman_active": true, "kinetic_energy": "Li 49%, O 47%"}, {"frequency_cm-1": 457, "symmetry": "Ag", "relative_intensity": null, "raman_active": true, "kinetic_energy": "Li 83%"}, {"frequency_cm-1": 469, "symmetry": "Bu (⊥ b)", "relative_intensity": 3, "raman_active": false, "kinetic_energy": "O 96%"}, {"frequency_cm-1": 481, "symmetry": "Au (∥ b)", "relative_intensity": 0, "raman_active": false, "kinetic_energy": "O 90%"}, {"frequency_cm-1": 491, "symmetry": "Ag", "relative_intensity": null, "raman_active": true, "kinetic_energy": "O 94%"}, {"frequency_cm-1": 525, "symmetry": "Bg", "relative_intensity": null, "raman_active": true, "kinetic_energy": "O 70%, Li 22%"}, {"frequency_cm-1": 561, "symmetry": "Au (∥ b)", "relative_intensity": 0, "raman_active": false, "kinetic_energy": "O 68%, P 26%"}, {"frequency_cm-1": 563, "symmetry": "Bu (⊥ b)", "relative_intensity": 4, "raman_active": false, "kinetic_energy": "O 64%, P 29%"}, {"frequency_cm-1": 568, "symmetry": "Ag", "relative_intensity": null, "raman_active": true, "kinetic_energy": "O 72%, P 22%"}, {"frequency_cm-1": 572, "symmetry": "Ag", "relative_intensity": null, "raman_active": true, "kinetic_energy": "O 71%, P 23%"}, {"frequency_cm-1": 574, "symmetry": "Bu (⊥ b)", "relative_intensity": 3, "raman_active": false, "kinetic_energy": "O 68%, P 26%"}, {"frequency_cm-1": 575, "symmetry": "Bg", "relative_intensity": null, "raman_active": true, "kinetic_energy": "O 65%, P 24%"}, {"frequency_cm-1": 579, "symmetry": "Au (∥ b)", "relative_intensity": 2, "raman_active": false, "kinetic_energy": "O 66%, P 28%"}, {"frequency_cm-1": 579, "symmetry": "Bg", "relative_intensity": null, "raman_active": true, "kinetic_energy": "O 74%, P 23%"}, {"frequency_cm-1": 635, "symmetry": "Ag", "relative_intensity": null, "raman_active": true, "kinetic_energy": "O 66%, P 30%"}, {"frequency_cm-1": 640, "symmetry": "Bg", "relative_intensity": null, "raman_active": true, "kinetic_energy": "O 68%, P 27%"}, {"frequency_cm-1": 646, "symmetry": "Au (∥ b)", "relative_intensity": 5, "raman_active": false, "kinetic_energy": "O 68%, P 27%"}, {"frequency_cm-1": 655, "symmetry": "Bu (⊥ b)", "relative_intensity": 1, "raman_active": false, "kinetic_energy": "O 69%, P 28%"}, {"frequency_cm-1": 865, "symmetry": "Au (∥ b)", "relative_intensity": 1, "raman_active": false, "kinetic_energy": "O 83%"}, {"frequency_cm-1": 866, "symmetry": "Bu (⊥ b)", "relative_intensity": 57, "raman_active": false, "kinetic_energy": "O 84%"}, {"frequency_cm-1": 905, "symmetry": "Ag", "relative_intensity": null, "raman_active": true, "kinetic_energy": "O 82%"}, {"frequency_cm-1": 920, "symmetry": "Bg", "relative_intensity": null, "raman_active": true, "kinetic_energy": "O 82%"}, {"frequency_cm-1": 931, "symmetry": "Bg", "relative_intensity": null, "raman_active": true, "kinetic_energy": "O 70%, P 26%", "motion": "stretches P–O"}, {"frequency_cm-1": 934, "symmetry": "Ag", "relative_intensity": null, "raman_active": true, "kinetic_energy": "O 66%, P 31%", "motion": "stretches P–O"}, {"frequency_cm-1": 940, "symmetry": "Bu (⊥ b)", "relative_intensity": 100, "raman_active": false, "kinetic_energy": "O 66%, P 32%", "motion": "stretches P–O"}, {"frequency_cm-1": 941, "symmetry": "Au (∥ b)", "relative_intensity": 0, "raman_active": false, "kinetic_energy": "O 65%, P 32%", "motion": "stretches P–O"}, {"frequency_cm-1": 972, "symmetry": "Bu (⊥ b)", "relative_intensity": 13, "raman_active": false, "kinetic_energy": "O 80%"}, {"frequency_cm-1": 978, "symmetry": "Bg", "relative_intensity": null, "raman_active": true, "kinetic_energy": "O 77%, P 15%"}, {"frequency_cm-1": 980, "symmetry": "Au (∥ b)", "relative_intensity": 21, "raman_active": false, "kinetic_energy": "O 84%"}, {"frequency_cm-1": 981, "symmetry": "Ag", "relative_intensity": null, "raman_active": true, "kinetic_energy": "O 85%"}, {"frequency_cm-1": 999, "symmetry": "Au (∥ b)", "relative_intensity": 4, "raman_active": false, "kinetic_energy": "O 94%", "motion": "stretches P–O"}, {"frequency_cm-1": 1000, "symmetry": "Bu (⊥ b)", "relative_intensity": 2, "raman_active": false, "kinetic_energy": "O 99%", "motion": "stretches P–O"}, {"frequency_cm-1": 1001, "symmetry": "Ag", "relative_intensity": null, "raman_active": true, "kinetic_energy": "O 66%, P 34%", "motion": "stretches P–O"}, {"frequency_cm-1": 1002, "symmetry": "Bg", "relative_intensity": null, "raman_active": true, "kinetic_energy": "O 95%", "motion": "stretches P–O"}, {"frequency_cm-1": 1024, "symmetry": "Au (∥ b)", "relative_intensity": 35, "raman_active": false, "kinetic_energy": "O 62%, P 37%", "motion": "stretches P–O"}, {"frequency_cm-1": 1026, "symmetry": "Bg", "relative_intensity": null, "raman_active": true, "kinetic_energy": "O 65%, P 29%", "motion": "stretches P–O"}, {"frequency_cm-1": 1026, "symmetry": "Ag", "relative_intensity": null, "raman_active": true, "kinetic_energy": "O 82%, P 18%", "motion": "stretches P–O"}, {"frequency_cm-1": 1043, "symmetry": "Bu (⊥ b)", "relative_intensity": 42, "raman_active": false, "kinetic_energy": "O 57%, P 41%", "motion": "stretches P–O"}, {"frequency_cm-1": 1054, "symmetry": "Ag", "relative_intensity": null, "raman_active": true, "kinetic_energy": "O 67%, P 30%", "motion": "stretches P–O"}, {"frequency_cm-1": 1134, "symmetry": "Bu (⊥ b)", "relative_intensity": 0, "raman_active": false, "kinetic_energy": "O 67%, P 31%", "motion": "stretches P–O"}, {"frequency_cm-1": 1141, "symmetry": "Bg", "relative_intensity": null, "raman_active": true, "kinetic_energy": "O 64%, P 35%", "motion": "stretches P–O"}, {"frequency_cm-1": 1141, "symmetry": "Au (∥ b)", "relative_intensity": 0, "raman_active": false, "kinetic_energy": "O 64%, P 35%", "motion": "stretches P–O"}]}, "ground_state": {"method": "r²SCAN", "program": "dft", "energy_above_hull_meV_per_atom": 0, "magnetic_order": "none"}, "notes_on_the_results": {"notes": ["The Born charges, as means over directions and each element's atoms, are 1.26 for Li, 5.09 for Mo, 4.28 for P and −1.77 for O. A line's dipole needn't follow from the mean Born charges, since their principal values run from 0.99 to 1.53 for Li, from 3.75 to 6.19 for Mo, from 3.10 to 5.55 for P and from −4.82 to −0.49 for O."]}, "run_times": {"this_property": ["r²SCAN DFPT Γ-point phonons, permittivity and Born charges with their ground state (36 atoms, 24 k-points, further k-points of its own for the field's response): 3.4 min on 16 vCPUs (Intel Xeon)."]}}